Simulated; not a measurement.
{"formula": "CaNiCuAs2", "space_group": "I-4m2", "property": "electric field gradients and quadrupole couplings", "method": {"name": "r²SCAN", "program": "our DFT code", "known_error": "In our tests on 74 crystals, 83 quadrupole couplings of various elements lay typically 10% from the measured ones, and within 25% four times in five, though small ones can be far off."}, "notes": ["The gradients are for atoms at rest. Vzz is the tensor's principal value of largest size. A coupling is the size of eQVzz/h, for the isotope's tabulated quadrupole moment Q (Stone, IAEA, INDC(NDS)-0833, 2021).", "The gradient at Ni is less sure than the known error says. In our repeats of gradients over 0.3 × 10²¹ V/m² that passed our other checks, our DFT code's and VASP's sizes differed by over a quarter at 17 of 48 sites of Ni and 12 of 44 of Ir, against 4% of all others."], "caution": "Some of these results are doubtful; see the notes after them.", "structure": {"cell": {"a": 4.07, "c": 10.189}, "sites": [["Ca", "2a", 0, 0, 0], ["Ni", "2c", 0, 0.5, 0.25], ["Cu", "2d", 0, 0.5, 0.75], ["As", "4e", 0, 0, 0.3736]], "relaxed_in": "r²SCAN", "starting_structure": "a calculated one from the Alexandria database"}, "values": {"sites": {"Ca": {"Vzz_1e21_V_per_m2": -0.39, "asymmetry": 0.0, "isotope": "43Ca", "quadrupole_coupling_size_MHz": 0.381, "highest_NQR_line_MHz": 0.082}, "Ni": {"Vzz_1e21_V_per_m2": 1.39, "asymmetry": 0.0, "isotope": "61Ni", "quadrupole_coupling_size_MHz": 5.43, "highest_NQR_line_MHz": 2.72}, "Cu": {"Vzz_1e21_V_per_m2": 0.3, "asymmetry": 0.0, "Vzz_axis": "along c", "isotope": "63Cu", "quadrupole_coupling_size_MHz": 1.61, "highest_NQR_line_MHz": 0.806}, "As": {"Vzz_1e21_V_per_m2": 16.7, "asymmetry": 0.06, "isotope": "75As", "quadrupole_coupling_size_MHz": 126, "highest_NQR_line_MHz": 62.9}}}, "ground_state": {"method": "r²SCAN", "program": "our DFT code", "energy_above_hull_meV_per_atom": 52, "magnetic_order": "none"}, "notes_on_the_results": {"notes": ["By Löwdin's projections, Cu's d orbitals hold 9.73 electrons, and dxy + dx²−y² − (dxz + dyz)/2 − dz² is +0.01, with z along the axis of Vzz. These counts move charge from anions to cations, so they compare only between sites with like neighbours, and to about 0.03 electron. A positive imbalance makes Vzz more positive, but uneven p orbitals, which aren't counted, often outweigh it.", "At Ca, Ni and As, a coarser mesh of k-points may change the gradient by up to a quarter, or by 0.04 × 10²¹ V/m² where it is small."]}, "run_times": {"this_property": ["Our DFT code, r²SCAN single point with electric field gradients, 2 runs (5 atoms): 22 s (2,304 k-points) and 53 s (4,608 k-points) on 4 vCPUs (AMD EPYC).", "Our DFT code, r²SCAN single point (5 atoms, 1,125 k-points): 22 s on 4 vCPUs (AMD EPYC).", "Together these used 6.5 vCPU-minutes."]}}